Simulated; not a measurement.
{"formula": "Ba4TiRe2O12", "space_group": "R-3m", "property": "magnetic ground state among collinear orders", "method": {"name": "r²SCAN+U (U = 1.4 eV on Ti)", "program": "dft", "known_error": "On oxides and halides with a U in our tests, it told rightly whether a magnet has a net moment or is an antiferromagnet in 158 of 184, missed measured ordered moments by 0.3 μB on average, and gave an order to 10 of 11 that really have none. Its competing phases and elements may have used any of our builds. Put on one zero, their energies agreed within 0.13 meV per atom in nine of ten, but about one magnetic run in fifty ended in another state."}, "notes": ["The moments are spins alone, and a site's is that within a sphere whose radius is about 0.4 of its atom's shortest bond. That holds only a third to three quarters of a 4d or 5d ion's spin.", "A label such as O1 counts that element's sites, in the structure's order.", "The values with spin–orbit coupling rest on a further run, with no atom moved and the spins started along c. All the others leave it out.", "The polarisation is averaged over about 0.1 eV.", "The magnetic orders were compared without spin–orbit coupling, which is strong on Re, and can change which is lowest."], "caution": "Some of these results are doubtful; see the notes after them.", "structure": {"cell": {"a": 5.699, "c": 27.697}, "sites": [["Ba", "6c", 0, 0, 0.1326], ["Ba", "6c", 0, 0, 0.2906], ["Ti", "3a", 0, 0, 0], ["Re", "6c", 0, 0, 0.4185], ["O", "18h", 0.1578, 0.8422, 0.453], ["O", "18h", 0.1659, 0.8341, 0.6255]], "relaxed_in": "r²SCAN+U (U = 1.4 eV on Ti)", "starting_structure": "a calculated one from the Open Quantum Materials Database"}, "values": {"magnetic_order": "ferromagnetic", "kind_of_order_is_decided_in_this_method": true, "net_moment_μB_per_formula_unit": 2.0, "magnetisation_T": 0.09, "site_moments_μB": {"Ti": 0.22, "Re": 0.35, "O1": 0.04}, "spin_polarisation_at_fermi_level_percent": 99, "whole_band_gap_of_the_insulating_spin_eV": 2.78, "with_spin_orbit": {"sizes_of_spin_moments_μB": {"Ti": 0.2, "Re": 0.32}, "net_spin_moment_μB_per_formula_unit": 1.85}, "without_it_on_the_same_k_points": {"sizes_of_spin_moments_μB": {"Ti": 0.22, "Re": 0.35}, "net_spin_moment_μB_per_formula_unit": 2.0}, "list_of_orders": [{"order": "parallel spins", "energy_meV_per_magnetic_atom": 0}, {"order": "spins opposed in all of the Re–Re pairs at 4.52 Å and none at 5.70 Å", "energy_meV_per_magnetic_atom": 12.4}, {"order": "spins opposed in none of the Re–Re pairs at 4.52 Å and 2/3 at 5.70 Å (0.1 μB on Ti)", "energy_meV_per_magnetic_atom": 19.7}, {"order": "spins opposed in all of the Re–Re pairs at 4.52 Å and 2/3 at 5.70 Å (no moment on Ti and 0.2 μB on Re)", "energy_meV_per_magnetic_atom": 22}]}, "ground_state": {"method": "r²SCAN+U", "program": "dft", "energy_above_hull_meV_per_atom": 6}, "notes_on_the_results": {"notes": ["By their coarse meshes of k-points, the list's energies can be several meV off.", "The pairs that O bridges at over 140° are Re–O–Ti at 4.05 Å (178°).", "This is the lowest state found from ten collinear starts. The list's distances and energies, per Ti or Re atom, are from rougher runs with fewer k-points, on the structure relaxed from parallel spins. With the two compared states relaxed and with the full k-points, the best other state lies 13.3 meV per Ti or Re atom higher. The list leaves out the state without moments, which lies at +26.", "The Ti and Re ions lie on a symmetry axis and, by a rough count from the net moment, may have their d level partly filled, and no run started from a Jahn–Teller distortion that alternates from ion to ion. So r²SCAN+U could have missed a gap that needs such a distortion, or an order of the orbitals or charges.", "The electrons with a U may settle in several states, and this is the lowest that a search found in this cell.", "The ground state's Fermi level lies about 0.7 eV above a gap of about 1.9 eV, with 2 electrons between them for every 19 atoms. It is a half-metal, with its gap in the minority spin.", "The crystal comes out as a metal with its U, which suits insulators: a U favours moments, and an order of charges or orbitals that would open a gap can be missed."]}}